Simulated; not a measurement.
{"material": "amorphous In₆₃Ge₂₄Zn₁₃ oxide", "family": "amorphous oxide semiconductors", "design": {"base": "In", "second": "Zn", "second_percent": 13, "third": "Ge", "third_percent": 24, "fourth": null, "fourth_percent": 0}, "nominal_atomic_percent": {"Ge": 9.39, "In": 24.66, "O": 60.86, "Zn": 5.09}, "method": "One cell of this glass, which learned potentials quenched from the melt and DFT then relaxed. One cell's values scatter about the glass's. Springs kept the hot anions from pairing. So fast a quench leaves more disorder than a real glass has, and the composition may really crystallise or unmix. VASP then calculated the cells in r²SCAN+rVV10 at one k-point, without spin. A cell counts as relaxed if no force is over 0.15 eV/Å. A learned potential proposes how the ions follow a strain or a field, and directions in which it slides are pinned. That can leave one cell's modulus a fifth too high. The moduli are Voigt's averages, an upper bound. Neighbours are counted within 1.32 times the cation's usual distance to its three nearest anions, and their means are over the cations. The mean bond length averages each kind of bond's median. The formation energy is from the elements' crystals and molecules, whose runs had their own cutoff and k-meshes, with no correction. The electrons' responses are plain r²SCAN's. The spectrum is of independent electrons on a finer mesh, with the empty bands raised by HSE06's shift. Tauc's line is fitted where α is 30,000 to 200,000 per cm, and no gap is given where it ends well below the cells' lowest transitions. The index is at 633 nm, from ε∞ in a finite field, with that spectrum's dispersion.", "check_against_measurements": {"summary": "Against measurements on dense films and bulk glasses of oxides and oxynitrides, this method's mean error, and its root-mean-square error in a change, were: density 1% low and 5% (45 cases); Young's modulus 18% low and 21% (29 cases); index 1% high and 3% (34 cases); dielectric constant κ 3% low and 37% (76 cases); Tauc gap 13% low and 23% (31 cases, and 1 with no value). Over amorphous materials of all sorts, they were 1% high and 2% for 50 bond lengths, and 1% high and 13% for 53 coordination numbers. No formation energy or thermal conductivity was compared.", "properties": {"density": {"bar": "met", "least_change_taken_as_resolved": "12%"}, "Young's modulus": {"bar": "missed, with an error in a change of 21% (23% among films), against a bar of 11% and 64% for predicting no change", "least_change_taken_as_resolved": "26%"}, "refractive index": {"bar": "missed, with an error in a change of 4.1% among films, against a bar of 3.5% and 19% for predicting no change", "least_change_taken_as_resolved": "7%"}, "dielectric constant κ": {"bar": "missed, with an error in a change of 37% (45% among films), against a bar of 15% and 90% for predicting no change", "least_change_taken_as_resolved": "57%"}, "mean bond length": {"bar": "missed, with an error in a change of 2.7% among films, against a bar of 2% and 22% for predicting no change", "least_change_taken_as_resolved": "4%"}, "mean coordination number": {"bar": "missed, with an error in a change of 13% (15% among films), against a bar of 10% and 69% for predicting no change", "least_change_taken_as_resolved": "17%"}}}, "atoms_in_the_cell": {"Ge": 9, "In": 24, "O": 59, "Zn": 5}, "density_g_per_cm3": 6.237, "youngs_modulus_gpa": 89.265, "mean_coordination": 5.316, "mean_bond_length_angstrom": 2.074, "formation_energy_ev_per_atom": -1.758, "bulk_modulus_gpa": 90.082, "shear_modulus_gpa": 33.436, "failures": [], "structure_from_the_learned_potential": {"cubic_cell_side_angstrom": 10.772, "positions_angstrom": {"Ge": [[10.46, 5.145, 6.999], [4.593, 1.405, 1.081], [5.036, 0.397, 8.618], [7.082, 8.384, 3.304], [8.0, 9.597, 8.777], [9.486, 2.66, 1.623], [8.8, 3.09, 5.206], [2.067, 2.149, 8.199], [5.861, 2.147, 6.28]], "In": [[6.242, 6.239, 1.114], [10.501, 0.094, 6.753], [3.225, 6.176, 3.726], [9.625, 5.618, 10.493], [0.98, 3.002, 4.981], [4.411, 7.932, 8.975], [6.631, 5.776, 8.735], [0.3, 7.894, 8.525], [8.937, 10.711, 4.006], [8.327, 7.668, 6.385], [2.087, 7.112, 0.265], [2.869, 5.936, 6.906], [9.129, 5.485, 2.976], [10.039, 8.596, 1.517], [2.986, 10.727, 5.77], [7.419, 0.248, 0.801], [3.993, 9.123, 2.041], [10.25, 0.489, 9.947], [0.414, 8.153, 4.731], [1.724, 3.693, 1.518], [1.359, 0.396, 2.684], [3.918, 4.242, 9.911], [2.262, 10.515, 10.25], [6.159, 5.389, 5.029]], "O": [[3.843, 9.762, 4.073], [2.007, 6.983, 5.214], [7.668, 7.03, 4.251], [0.029, 9.795, 3.326], [8.231, 9.325, 2.364], [8.513, 1.295, 2.474], [3.069, 0.305, 1.552], [0.886, 1.917, 6.934], [5.077, 0.693, 5.652], [0.077, 7.402, 10.717], [8.337, 6.533, 1.26], [0.572, 10.236, 0.777], [5.538, 10.592, 1.674], [2.4, 4.185, 3.503], [0.765, 9.947, 8.764], [5.058, 2.047, 2.876], [5.43, 5.171, 2.859], [7.634, 4.14, 4.271], [5.805, 4.68, 10.538], [10.46, 4.323, 1.183], [7.155, 6.0, 6.775], [1.333, 1.675, 9.743], [3.376, 8.735, 10.671], [7.493, 1.92, 5.701], [3.537, 2.838, 0.757], [0.397, 2.144, 2.132], [4.492, 5.856, 8.361], [6.222, 1.974, 0.483], [8.737, 9.769, 10.537], [8.213, 4.624, 9.407], [9.897, 1.546, 5.088], [2.438, 5.16, 0.25], [4.153, 0.687, 10.103], [2.319, 1.51, 4.359], [5.711, 7.885, 2.36], [2.858, 3.684, 8.268], [6.52, 10.446, 9.467], [6.752, 9.744, 4.401], [8.993, 8.076, 8.497], [9.002, 0.233, 8.191], [4.399, 6.27, 5.432], [1.242, 4.602, 6.355], [8.081, 3.816, 1.714], [10.741, 5.674, 8.642], [2.729, 7.474, 2.22], [10.455, 7.101, 3.019], [7.053, 9.016, 7.326], [9.282, 3.883, 6.728], [1.259, 9.699, 5.991], [9.393, 9.34, 5.56], [4.523, 9.63, 7.728], [4.999, 3.477, 5.551], [10.205, 6.749, 6.265], [6.15, 7.403, 10.023], [2.314, 7.295, 8.54], [9.065, 1.977, 0.012], [5.809, 1.912, 8.025], [3.272, 0.948, 7.689], [10.074, 3.892, 4.09]], "Zn": [[5.336, 0.263, 3.681], [5.795, 9.664, 6.125], [3.809, 2.937, 4.021], [6.437, 3.424, 2.663], [7.352, 3.314, 10.49]]}}, "structure_relaxed_by_dft": {"cubic_cell_side_angstrom": 10.761, "positions_angstrom": {"Ge": [[10.467, 5.127, 6.995], [4.585, 1.404, 1.086], [5.014, 0.415, 8.609], [7.065, 8.374, 3.3], [7.966, 9.557, 8.784], [9.483, 2.666, 1.636], [8.793, 3.075, 5.188], [2.053, 2.162, 8.196], [5.854, 2.163, 6.285]], "In": [[6.24, 6.239, 1.106], [10.487, 0.088, 6.75], [3.247, 6.166, 3.71], [9.621, 5.614, 10.473], [0.983, 3.001, 4.961], [4.417, 7.939, 8.955], [6.634, 5.78, 8.722], [0.301, 7.884, 8.497], [8.918, 10.691, 4.012], [8.316, 7.643, 6.376], [2.09, 7.116, 0.248], [2.883, 5.935, 6.887], [9.114, 5.481, 2.971], [10.009, 8.58, 1.499], [2.985, 10.705, 5.778], [7.412, 0.253, 0.814], [3.983, 9.118, 2.043], [10.221, 0.487, 9.928], [0.418, 8.135, 4.723], [1.728, 3.693, 1.504], [1.352, 0.388, 2.694], [3.929, 4.24, 9.898], [2.253, 10.509, 10.244], [6.15, 5.387, 5.018]], "O": [[3.854, 9.749, 4.081], [2.0, 6.947, 5.187], [7.657, 7.015, 4.244], [0.017, 9.777, 3.328], [8.217, 9.322, 2.365], [8.498, 1.307, 2.489], [3.061, 0.307, 1.56], [0.882, 1.909, 6.921], [5.072, 0.702, 5.661], [0.078, 7.399, 10.698], [8.334, 6.544, 1.246], [0.561, 10.222, 0.775], [5.535, 10.576, 1.679], [2.396, 4.178, 3.496], [0.759, 9.945, 8.749], [5.056, 2.048, 2.877], [5.413, 5.169, 2.855], [7.623, 4.134, 4.266], [5.813, 4.677, 10.528], [10.459, 4.321, 1.174], [7.168, 5.959, 6.763], [1.314, 1.692, 9.744], [3.388, 8.737, 10.66], [7.481, 1.915, 5.698], [3.534, 2.844, 0.76], [0.405, 2.137, 2.131], [4.499, 5.856, 8.347], [6.218, 1.974, 0.481], [8.715, 9.744, 10.534], [8.215, 4.616, 9.382], [9.887, 1.53, 5.076], [2.457, 5.168, 0.251], [4.135, 0.702, 10.101], [2.323, 1.503, 4.365], [5.691, 7.872, 2.359], [2.865, 3.691, 8.257], [6.493, 10.44, 9.455], [6.752, 9.737, 4.408], [8.975, 8.036, 8.499], [8.971, 0.202, 8.177], [4.42, 6.322, 5.427], [1.261, 4.58, 6.347], [8.077, 3.83, 1.709], [10.756, 5.648, 8.643], [2.717, 7.471, 2.215], [10.422, 7.1, 3.016], [7.012, 8.955, 7.335], [9.289, 3.862, 6.714], [1.258, 9.678, 5.988], [9.376, 9.316, 5.565], [4.495, 9.632, 7.711], [4.984, 3.495, 5.558], [10.209, 6.743, 6.274], [6.157, 7.411, 10.01], [2.318, 7.302, 8.517], [9.048, 1.971, 0.023], [5.798, 1.943, 8.036], [3.272, 0.963, 7.689], [10.064, 3.879, 4.064]], "Zn": [[5.344, 0.276, 3.692], [5.786, 9.649, 6.121], [3.804, 2.936, 4.022], [6.43, 3.42, 2.644], [7.354, 3.296, 10.455]]}}, "run_times": ["melt and quench on the learned potential PET-MAD-S 1.6 (with VASP's single points, to correct its pressure), 6 runs (97 to 100 atoms): 1,721 to 3,257 s each on 16 vCPUs (AMD EPYC, Intel Xeon).", "r²SCAN+rVV10 relaxation in VASP, 6 runs (97 to 100 atoms): 688 to 1,221 s each on 16 vCPUs (AMD EPYC, Intel Xeon).", "r²SCAN response to a field in VASP, 4 runs (97 to 100 atoms): 1,080 to 2,989 s each on 16 vCPUs (AMD EPYC, Intel Xeon).", "r²SCAN+rVV10 force constants in VASP, 4 runs (97 to 100 atoms): 1,698 to 2,812 s each on 16 vCPUs (AMD EPYC, Intel Xeon).", "r²SCAN+rVV10 elastic constants in VASP, 6 runs (97 to 100 atoms): 2,692 to 4,224 s each on 16 vCPUs (AMD EPYC).", "HSE06 levels in VASP, 4 runs (97 to 100 atoms): 235 to 473 s each on 16 vCPUs (AMD EPYC, Intel Xeon).", "r²SCAN optical spectrum in VASP, 4 runs (97 to 100 atoms): 980 to 2,216 s each on 16 vCPUs (AMD EPYC, Intel Xeon)."]}